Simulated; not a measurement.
{"formula": "HfZr3C4", "space_group": "Pm-3m", "property": "phonon spectrum", "method": {"name": "harmonic phonons by finite displacements in r²SCAN", "program": "The DFT code for the forces and phonopy 4.13 for the interpolation, with our own scripts for the force constants and sums", "known_error": "In our tests on crystals that r²SCAN makes metals without moments, the entropy at 298 K was typically 2% from the measured one and at worst 13% too low (13 crystals), the highest optical frequency at Γ, without any longitudinal shift, typically 4% and at worst 14% (14), and the zone's boundary wasn't tested."}, "notes": ["The force constants are from frozen waves at 5 distinct wavevectors, on a superlattice that is at least 13 Å across.", "The electrons are smeared by 0.15 eV, which weakens any anomaly that comes from the Fermi surface.", "The sums over the modes are given whether or not the crystal survives to each temperature, and leave out anharmonicity, thermal expansion and the electrons' part.", "The k-points can move a metal's low modes far: in our tests a denser mesh raised one by half in one metal, and made a large imaginary one real in another.", "An instability that the Fermi surface causes between the calculated wavevectors could be missed, as could a weak one to a uniform strain.", "The Debye temperature is that of a Debye spectrum with the same mean frequency, and can lie far from the usual one, which rests on the sound waves.", "The dispersion's lines are in the reciprocal axes of the conventional cell, and run from Γ up to the wave that doubles the primitive cell. A point with * is interpolated, which is least sure for the lowest branches, and can make a real mode imaginary.", "The values leave out spin–orbit coupling."], "values": {"has_imaginary_modes": false, "highest_frequency_cm-1": 684, "optical_frequencies_at_gamma_cm-1": [169, 169, 169, 206, 206, 206, 255, 255, 255, 406, 406, 406, 451, 451, 451, 469, 469, 469, 559, 559, 559], "frequencies_at_zone_boundary_cm-1": {"X": [122, 122, 153, 153, 159, 214, 214, 218, 239, 244, 244, 252, 426, 426, 442, 442, 527, 527, 528, 528, 592, 607, 608, 615], "R": [135, 135, 135, 180, 180, 180, 184, 184, 311, 311, 311, 337, 511, 511, 529, 529, 529, 534, 534, 534, 671, 684, 684, 684], "M": [136, 136, 145, 174, 179, 203, 203, 206, 255, 255, 288, 288, 489, 501, 508, 508, 522, 541, 541, 546, 635, 648, 648, 651]}, "dispersion_cm-1": {"(ζ, 0, 0)": {"ζ = 0": [0, 0, 0, 169, 169, 169, 206, 206, 206, 255, 255, 255, 406, 406, 406, 451, 451, 451, 469, 469, 469, 559, 559, 559], "ζ = 1/8*": [45, 45, 67, 170, 170, 176, 207, 207, 214, 254, 254, 255, 409, 409, 437, 453, 453, 473, 473, 476, 492, 557, 557, 569], "ζ = 1/4*": [82, 82, 118, 168, 168, 191, 209, 209, 231, 251, 251, 252, 417, 417, 451, 451, 490, 490, 506, 530, 544, 551, 551, 594], "ζ = 3/8*": [109, 109, 149, 161, 161, 208, 213, 213, 245, 246, 246, 246, 423, 423, 445, 445, 510, 510, 541, 541, 569, 580, 590, 614], "ζ = 1/2": [122, 122, 153, 153, 159, 214, 214, 218, 239, 244, 244, 252, 426, 426, 442, 442, 527, 527, 528, 528, 592, 607, 608, 615]}, "(ζ, ζ, 0)": {"ζ = 0": [0, 0, 0, 169, 169, 169, 206, 206, 206, 255, 255, 255, 406, 406, 406, 451, 451, 451, 469, 469, 469, 559, 559, 559], "ζ = 1/8*": [59, 62, 93, 171, 173, 177, 207, 208, 221, 250, 253, 258, 413, 420, 458, 459, 467, 475, 481, 486, 511, 555, 568, 568], "ζ = 1/4*": [102, 109, 147, 175, 179, 196, 207, 207, 243, 244, 254, 268, 436, 459, 474, 488, 500, 519, 521, 544, 557, 591, 595, 596], "ζ = 3/8*": [127, 137, 144, 179, 184, 189, 205, 228, 235, 249, 280, 282, 468, 490, 502, 505, 527, 528, 539, 541, 617, 630, 631, 641], "ζ = 1/2": [136, 136, 145, 174, 179, 203, 203, 206, 255, 255, 288, 288, 489, 501, 508, 508, 522, 541, 541, 546, 635, 648, 648, 651]}, "(ζ, ζ, ζ)": {"ζ = 0": [0, 0, 0, 169, 169, 169, 206, 206, 206, 255, 255, 255, 406, 406, 406, 451, 451, 451, 469, 469, 469, 559, 559, 559], "ζ = 1/8*": [72, 72, 112, 172, 172, 182, 203, 221, 221, 250, 250, 261, 423, 423, 465, 465, 478, 480, 500, 510, 510, 567, 567, 567], "ζ = 1/4": [116, 116, 156, 173, 173, 195, 220, 220, 228, 265, 265, 286, 466, 466, 491, 491, 502, 548, 550, 550, 600, 613, 615, 615], "ζ = 3/8*": [133, 133, 144, 177, 177, 185, 194, 194, 287, 298, 298, 320, 504, 504, 517, 517, 525, 541, 541, 541, 656, 668, 668, 671], "ζ = 1/2": [135, 135, 135, 180, 180, 180, 184, 184, 311, 311, 311, 337, 511, 511, 529, 529, 529, 534, 534, 534, 671, 684, 684, 684]}}, "density_of_states": {"bin_width_cm-1": 40, "percent_of_modes": [0, 1, 3, 9, 13, 10, 10, 4, 0, 0, 2, 7, 11, 14, 3, 8, 4, 0]}, "mean_frequency_cm-1": 370, "mean_frequency_by_element_cm-1": {"Hf": 151, "Zr": 221, "C": 536}, "debye_temperature_of_the_mean_frequency_K": 710, "widest_gap_cm-1": 69, "branch_groups": [{"branches": 12, "range_cm-1": [0, 337], "kinetic_energy_percent": {"Zr": 74, "Hf": 25}}, {"branches": 12, "range_cm-1": [406, 684], "kinetic_energy_percent": {"C": 99}}], "zero_point_energy_meV_per_atom": 68.8, "vibrational_free_energy_meV_per_atom": {"50 K": 69, "100 K": 68, "200 K": 60, "298 K": 46, "600 K": -35, "1000 K": -197}, "vibrational_entropy_J_per_K_mol_atoms": {"50 K": 0.6, "100 K": 3.6, "200 K": 11.0, "298 K": 17.6, "600 K": 32.5, "1000 K": 44.6}, "isochoric_heat_capacity_J_per_K_mol_atoms": {"50 K": 2.0, "100 K": 7.0, "200 K": 14.6, "298 K": 18.8, "600 K": 23.1, "1000 K": 24.2}, "isochoric_specific_heat_at_298_K_J_per_g_K": 0.301, "mean_on_site_force_constant_N_per_m": {"Hf": 265, "Zr": 283, "C": 207}, "rms_displacement_along_one_axis_at_298_K_Å": {"Hf": 0.048, "Zr": 0.048, "C": 0.06}, "rms_displacement_along_one_axis_at_0_K_Å": {"Hf": 0.026, "Zr": 0.03, "C": 0.052}}, "structure": {"cell": {"a": 4.694}, "sites": [["Hf", "1a", 0, 0, 0], ["Zr", "3c", 0, 0.5, 0.5], ["C", "1b", 0.5, 0.5, 0.5], ["C", "3d", 0.5, 0, 0]], "relaxed_in": "r²SCAN", "starting_structure": "a calculated one from the Alexandria database"}, "ground_state": {"method": "r²SCAN", "program": "dft", "energy_above_hull_meV_per_atom": 4, "magnetic_order": "none"}, "notes_on_the_results": {"notes": ["The zone's boundary is listed only where a wave doubles the cell. The softest mode there has 81% of its kinetic energy on Hf and 17% on Zr, and moves the atoms mostly across the wavevector. Hf moves furthest."]}, "run_times": {"this_property": ["r²SCAN single point (8 atoms, 1,024 k-points): 13 s on 4 vCPUs (AMD EPYC).", "r²SCAN single point, 13 runs: from 24 s (8 atoms, 1,024 k-points) to 2.1 min (32 atoms, 256 k-points) on 16 vCPUs, summing to 12 min.", "phonopy, phonon spectrum and thermal properties from given force constants (8 atoms): 3 s on 4 vCPUs (AMD EPYC).", "phonopy, phonon density of states from given force constants (8 atoms): 2 s on 4 vCPUs (AMD EPYC).", "phonopy, phonon dispersion from given force constants (8 atoms): 2 s on 4 vCPUs (AMD EPYC).", "Together these used 3.3 vCPU-hours."]}}